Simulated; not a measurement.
{"formula": "Ni2Au3Zn4", "space_group": "C2/m", "property": "optical response and colour of a metal", "method": {"name": "r²SCAN", "program": "dft", "known_error": "In our tests on 21 metals, its reflectance near 633 nm missed the measured one by 4 percentage points in the median, but by 19 to 28 in copper, TiN and AuAl₂, and in an earlier test by 38 in VN."}, "notes": ["The spectrum is that of independent particles, without local fields or spin–orbit coupling. The free electrons' damping isn't calculated, but taken as 0.1 eV. The transitions between bands are smeared by 0.1 eV, and their lifetimes, which would smooth peaks and dips, are left out.", "A reflectance is a flat surface's at normal incidence, and the colour is that of its mirror reflection in daylight. They and ε are means over polarisations. The film is free-standing and has that mean ε, and the sunlight is AM1.5G. The sphere is far smaller than the wavelength, and a value for a range is a mean over photon energy.", "r²SCAN puts the filled d bands of Au too high, so any transitions from them begin too low, in a true metal by some tenths of an eV.", "The lowest plasmon is taken as the first energy at which ε₁ rises through zero with an ε₂ under 2, or under 5 if that zero is sharp."], "structure": {"cell": {"a": 8.315, "b": 3.845, "c": 8.22, "beta": 104.39}, "sites": [["Ni", "4i", 0.336, 0, 0.7913], ["Au", "2a", 0, 0, 0], ["Au", "4i", 0.329, 0, 0.4211], ["Zn", "4i", 0.0055, 0, 0.3273], ["Zn", "4i", 0.3329, 0, 0.1066]], "relaxed_in": "r²SCAN", "starting_structure": "a calculated one from the Alexandria database"}, "values": {"unscreened_plasma_energy_of_free_electrons_eV": 6.63, "least_unscreened_plasma_energy_over_polarisations_eV": 5.97, "polarisation_of_plasmon_and_onset": "in the direction in which the crystal conducts best", "lowest_plasmon_eV": null, "interband_onset_eV": null, "reflectance_percent": {"450 nm": 56, "550 nm": 56, "633 nm": 62, "650 nm": 63}, "permittivity_at_633_nm": {"ε1": -8.1, "ε2": 16}, "interband_ε2": {"0.5 eV": 38, "0.75 eV": 25, "1 eV": 20, "1.25 eV": 22, "1.5 eV": 23, "2 eV": 15, "3 eV": 13, "5 eV": 6.6}, "plasmonic_quality_−ε1/ε2_at_633_nm": 0.5, "colour_CIELAB": {"L*": 80, "a*": 4, "b*": 1, "C*": 4}, "sunlight_absorbed_by_an_opaque_piece_percent": 33, "daylight_through_a_10_nm_film_percent": 28, "width_of_hyperbolic_range_eV": 0.0, "absorption_of_a_small_sphere_in_water_um2_per_um3": {"400 to 700 nm": 17, "700 to 1350 nm": 4.6}, "mean_interband_ε2_from_800_to_2500_nm": 24}, "ground_state": {"method": "r²SCAN", "program": "dft", "energy_above_hull_meV_per_atom": 43, "magnetic_order": "none"}, "notes_on_the_results": {"notes": ["The free electrons' plasma energy is 6.63 eV (7.4 at 17° from a, 6.4 along b and 6.0 at 32° from c). The plasmon is given for light polarised in the direction in which the crystal conducts best. That polarisation's ε₁ first rises through zero at 10.43 eV, but with an ε₂ of 2.4 that is too damped to count as a plasmon. With such a loss a zero counts only if its width is under a fifth of its energy, and this one's width is more than that energy. That polarisation has no plasmon up to 24 eV.", "Up to 8 eV, the mean ε₂ of the transitions between bands has a local peak of 8.1 at 4.6 eV. For light polarised in the direction in which the crystal conducts best, the ε₂ of the transitions between bands is already over 1 at 0.3 eV, the lowest energy that is looked at, so no onset is given.", "At 633 nm, depending on the polarisation, the reflectance runs from 60 to 65%, a contrast of 5 points.", "Between 0.5 and 5 eV, a small sphere of it in water absorbs with its most prominent peak at 4.00 eV, where its cross-section for each volume is 66 μm² per μm³ and ε is −2.9 + 5.9i for the polarisation that absorbs most. The sphere's plasmon needs ε₁ near −3.5 and a small ε₂.", "From 4.42 eV to 4.61 eV, ε₁ is negative for one polarisation and positive for another, and that is the widest of several such stretches. But to count as hyperbolic it has to be larger in size than ε₂ in both, and no such range is 0.05 eV wide. Within that stretch it comes nearest at 4.52 eV, where ε is −2.6 + 8.0i at 16° from c and 0.47 + 7.3i at 30° from a."]}, "run_times": {"this_property": ["r²SCAN single point with independent-particle optics (9 atoms, 540 k-points, 270-point k-mesh for the optics, 122 bands, k·p interpolation between the k-points): 51 s on 16 vCPUs (AMD EPYC)."]}}